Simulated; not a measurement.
{"formula": "Pt2AgZn2", "space_group": "P4/mbm", "property": "relaxed structure and formation energy", "method": {"name": "r²SCAN", "program": "our DFT code", "known_error": "On alloys and other crystals with few anions or none in our tests, it missed measured formation enthalpies by 0.05 eV per atom and volumes by 1.5% on average. Its competing phases and elements may have used any of our builds. Put on one zero, their energies agreed within 0.13 meV per atom in nine of ten, but about one magnetic run in fifty ended in another state."}, "notes": ["A learned potential took the relaxation's first steps, and DFT finished it. No distortion of lower symmetry was looked for, except any that an order of spins or orbitals brings, so the crystal may be unstable against one.", "The values with spin–orbit coupling rest on a further run, with no atom moved. All the others leave it out. In our tests on six compounds, our DFT code and VASP differed by 0.01 eV per atom on average in the coupling's effect on the formation energy.", "The hull is built from a list of measured and predicted phases of these elements, in the same method. Most of those were relaxed by a learned potential and then loosely by DFT, which in a few left the potential's cell as it was.", "In our tests the cohesive energies of 22 transition metals missed by 0.4 eV per atom on average, and a compound carries its elements' errors in proportion.", "The states at the Fermi level are averaged over about 0.1 eV.", "The formation energy is relative to fcc Pt, fcc Ag and hcp Zn.", "Our list of phases has no other structure of this formula, so none was compared."], "structure": {"cell": {"a": 7.406, "c": 2.827}, "sites": [["Pt", "4g", 0.1387, 0.6387, 0], ["Ag", "2a", 0, 0, 0], ["Zn", "4h", 0.3408, 0.8408, 0.5]], "relaxed_in": "r²SCAN", "before_relaxation": {"source": "a calculated one from the Alexandria database", "space_group": "P4/mbm", "cell": {"a": 7.465, "c": 2.87}, "sites": [["Pt", "4g", 0.1379, 0.6379, 0], ["Ag", "2a", 0, 0, 0], ["Zn", "4h", 0.3397, 0.8397, 0.5]]}}, "values": {"formation_energy_eV_per_atom": -0.423, "energy_above_hull_meV_per_atom": 83, "cohesive_energy_eV_per_atom": 3.86, "band_gap_eV": 0.0, "states_at_fermi_level_per_eV_per_atom": 0.25, "unenhanced_sommerfeld_coefficient_mJ_per_K2_per_mol_of_atoms": 0.58, "density_g_per_cm3": 13.47, "volume_Å3_per_atom": 15.51, "magnetic_order": "none", "formation_energy_with_spin_orbit_eV_per_atom": -0.395, "band_gap_with_spin_orbit_eV": 0.0, "states_at_fermi_level_with_spin_orbit_per_eV_per_atom": 0.26, "dimensions_of_bonding": 3, "is_polar": false, "nearest_neighbours_Å": {"Pt–Zn": 2.55, "Ag–Ag": 2.83}, "neighbours": {"Pt": "6 Zn (2 at 2.55 and 4 at 2.62 Å), 3 Pt (2 at 2.83 and 1 at 2.91 Å) and 2 Ag at 2.87 Å", "Ag": "2 Ag at 2.83 Å, 4 Pt at 2.87 Å and 8 Zn at 3.12 Å", "Zn": "6 Pt (2 at 2.55 and 4 at 2.62 Å), 2 Zn at 2.83 Å and 4 Ag at 3.12 Å"}, "lowest_mixture_of_other_formulas": [{"formula": "PtZn", "space_group": "P4/mmm", "share_of_atoms": 0.8, "formation_energy_eV_per_atom": -0.632, "structure_is_from": "the Materials Project"}, {"formula": "Ag", "share_of_atoms": 0.2}], "energy_above_that_mixture_meV_per_atom": 83}, "notes_on_the_results": {"notes": ["No lower state came from starting with parallel spins."]}, "run_times": {"relaxation_and_ground_state": ["The learned potential PET-MAD, first guess at the structure, which DFT may not use (10 atoms): 19 s on 4 vCPUs (Intel Xeon).", "Our DFT code, r²SCAN single point, 5 runs (10 atoms): from 9 s (192 k-points, light settings) to 19 s (550 k-points) on 4 vCPUs (Intel Xeon), summing to 70 s.", "Our DFT code, r²SCAN relaxation (10 atoms, 252 k-points, 5 steps): 18 s on 4 vCPUs (Intel Xeon).", "Our DFT code, r²SCAN relaxation (10 atoms, 550 k-points, 4 steps): 13 s on 16 vCPUs (Intel Xeon).", "Our DFT code, r²SCAN single point with band energies (10 atoms, 288 k-points, bands at 168 k-points): 15 s on 16 vCPUs (Intel Xeon).", "Our DFT code, r²SCAN single point with density of states (10 atoms, 162 k-points, 1,296-point k-mesh for the density of states): 26 s on 4 vCPUs (Intel Xeon).", "Our DFT code, r²SCAN+SOC single point with density of states (10 atoms, 162 k-points, 1,296-point k-mesh for the density of states): 52 s on 16 vCPUs (Intel Xeon).", "Together these used 30 vCPU-minutes."]}}